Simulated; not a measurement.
{"formula": "Ba2LaFe3O8", "space_group": "P4/mmm", "property": "electric field gradients and quadrupole couplings", "method": {"name": "r²SCAN+U (U = 2.5 eV on Fe)", "program": "dft", "known_error": "In our tests on 74 crystals, none a known magnet or with a U, 83 quadrupole couplings lay typically 10% from the measured ones, but small ones can be far off, and in four salts with nearly degenerate d orbitals Fe's Mössbauer splittings were mostly 1.6 to 3 times too large."}, "notes": ["The gradients are for atoms at rest. Vzz is the tensor's principal value of largest size. A coupling is the size of eQVzz/h, for the isotope's tabulated quadrupole moment Q (Stone, IAEA, INDC(NDS)-0833, 2021). A site's number counts its element's sites in the structure's order.", "The gradients are those of the magnetic state, whose order, uneven filling of the orbitals or slight distortion can give a site a gradient or an asymmetry that the structure's symmetry forbids. Where it makes a site's atoms differ, the largest is given. An NQR line leaves out the hyperfine field of that order, which would split it.", "The remaining notes are on the crystal's structure and ground state.", "In our tests on oxides, the gap in r²SCAN with a U missed measured ones by 0.5 eV on average, and was about as often too wide as too narrow.", "r²SCAN+U can choose the wrong magnetic order, or give one to a crystal that really has none."], "values": {"sites": {"Ba": {"Vzz_1e21_V_per_m2": 4.62, "asymmetry": 0.0, "isotope": "137Ba", "quadrupole_coupling_size_MHz": 26.4, "highest_NQR_line_MHz": 13.2}, "La": {"Vzz_1e21_V_per_m2": -8.08, "asymmetry": 0.0, "Vzz_axis": "along c", "isotope": "139La", "quadrupole_coupling_size_MHz": 40.3, "highest_NQR_line_MHz": 8.63}, "Fe1": {"Vzz_1e21_V_per_m2": 8.93, "asymmetry": 0.0}, "Fe2": {"Vzz_1e21_V_per_m2": -1.57, "asymmetry": 0.0}, "O1": {"Vzz_1e21_V_per_m2": 5.53, "asymmetry": 0.42, "isotope": "17O", "quadrupole_coupling_size_MHz": 3.42, "highest_NQR_line_MHz": 0.994}, "O2": {"Vzz_1e21_V_per_m2": 5.91, "asymmetry": 0.0, "isotope": "17O", "quadrupole_coupling_size_MHz": 3.66, "highest_NQR_line_MHz": 1.1}, "O3": {"Vzz_1e21_V_per_m2": 6.35, "asymmetry": 0.61, "isotope": "17O", "quadrupole_coupling_size_MHz": 3.93, "highest_NQR_line_MHz": 1.11}}}, "structure": {"cell": {"a": 3.978, "c": 11.975}, "sites": [["Ba", "2g", 0, 0, 0.3411], ["La", "1a", 0, 0, 0], ["Fe", "1d", 0.5, 0.5, 0.5], ["Fe", "2h", 0.5, 0.5, 0.1685], ["O", "2e", 0, 0.5, 0.5], ["O", "2h", 0.5, 0.5, 0.3213], ["O", "4i", 0, 0.5, 0.1279]], "relaxed_in": "r²SCAN+U (U = 2.5 eV on Fe)", "starting_structure": "a guess, made by putting other elements into another crystal's structure, and relaxing or resizing it with learned potentials"}, "ground_state": {"method": "r²SCAN+U", "program": "dft", "energy_above_hull_meV_per_atom": 3, "magnetic_order": "antiferromagnetic"}, "run_times": {"this_property": ["r²SCAN+U single point with electric field gradients (28 atoms, 100 k-points, spin-polarised): 34 s on 16 vCPUs (AMD EPYC)."]}}